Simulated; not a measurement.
{"material": "amorphous Si₀.₆P₀.₄O₂.₂ on monolayer WS₂", "family": "amorphous insulators on monolayer channels", "design": {"channel": "WS2", "host": "Si", "guest": "P", "share": 0.4, "nitrogen": 0}, "what": "one periodic stack of amorphous Si₀.₆P₀.₄O₂.₂ and monolayer WS₂, with two interfaces", "formula": "W12H8O92P16S24Si24", "method": "A stack is periodic, with one perfect trigonal prismatic sheet of 12 formula units between the two faces of a film of the insulator. The film was melted and quenched alone by the learned potential PET-MAD, with every mass set to 25 u, and four hydrogens on each face, which extra anions balance (two H₂O in an oxide). Restraints kept it within 21 Å, the anions apart, and each hydrogen on an anion near its face. That potential, with D3's dispersion, laid the sheet on the film and set the stack's height. Then r²SCAN+rVV10 relaxed its atoms for up to about eight steps at Γ, and r²SCAN at one other k-point lined up the sheet and the film's middle by the potentials at their atoms. The insulator's edges are medians over 6 cells of the glass alone, which PET-MAD quenched and r²SCAN relaxed. They are from PBE0 with 1/ε∞ of exact exchange, in one snapshot of PET-MAD's zero-point and 300 K vibrations. The sheet is cut from the 2H crystal, as r²SCAN+rVV10 relaxes that. Its edges are the free sheet's in HSE06, each moved as spin–orbit coupling moves r²SCAN's. The code is our DFT code, but for the crystal, the spin–orbit shifts and the glass's ε∞, which are VASP's. VASP is version 6.6.1, in our patched build r9 for the channel, and its unpatched build for the permittivity. Stacks and cells of the glass are tested by their structures, with limits of our own, and those that fail are left out of the means. A stack fails if its film flew apart in the melt, if its film is polarised, if it holds a molecule of N₂, or if it partly crystallised. A cell of the glass fails for either of the last two reasons, and also counts as partly crystallised if neighbouring cations' bond-order vectors q₆ overlap by over 0.5 on average. One with a bond between two anions is also run in r²SCAN on 2×2×2 k-points, and fails unless it has a gap of at least 0.5 eV there. Any that fail several tests are counted under only one. The method's own check against measurements was made without these tests. A film counts as polarised if its ions' formal charges, such as −2 for O, add up to a dipole of over 15 e Å, or if its potential varies by over 1 eV with depth. That potential is r²SCAN's at the atoms, less the bulk glass's, averaged over each of six layers 3 Å deep, and without the part that the two surfaces share in the median of this design's films. In 1 of the 6 cells of the glass that count, the conduction edge passes over a different number of empty levels in the snapshot than at rest, so its shift with the vibrations is partly a change of level.", "check_against_measurements": {"summary": "This method failed its check, against 20 barriers for holes by photoemission on MoS₂ and WS₂ of one or more layers. A change of insulator was 1.31 eV off (root mean square), where 0.5 was allowed and predicting no change gives 1.28. The values were 1.0 eV off, and the worst, one each of TiO₂ and ZnO, 2.5 eV. Three changes of channel on silica were 0.95 eV off, against 0.57. Six conduction edges by internal photoemission were from 0.4 eV too low to 1.4 eV too high. These figures are from before hydrogen was tethered to the anions in the melt. The channel's gap, which the barrier for electrons subtracts, is unchecked, as are the density, the permittivity and the bonds.", "properties": {}}, "caveats": ["A stack has a gap if r²SCAN gives it over 0.3 eV at its one k-point. The others are averaged in, and the mean is unsound if they are the majority.", "By our own rule, a cell is partly crystallised if its cations' strongest Bragg peak is over half a perfect crystal's. Glassy ones have 0.15 to 0.4 of it, and some lie between.", "The hybrid's gaps of these glasses can miss those of real films by about 2 eV either way. Silica's is 9.9 eV against a measured 8.9 (Afanas'ev and Stesmans, 2000).", "The quick quench leaves defects in some films, such as molecules of water, or silicon with under four anions."], "caution": "Some of these results are doubtful; see the notes after them.", "against_photoemission": "This very pair wasn't compared. In the check's SiO₂ on monolayer WS₂, the barrier for holes is 0.97 eV above one group's measured value. In the check's SiO₂ on multilayer WS₂, the insulator's conduction edge over the channel's valence edge is 0.59 eV above one group's measured value, and the barrier for holes is 0.85 eV above one group's measured value. This design may miss by another amount.", "this_stack": {"electron_barrier_ev": 2.802, "hole_barrier_ev": 4.868, "r2scan_gap_at_one_k_point_ev": 2.447}, "mean_of_all_stacks": {"electron_barrier_ev": 2.291, "hole_barrier_ev": 5.375, "percent_with_a_gap": 100.0}, "stacks_in_the_mean": "3 of 16", "partly_crystallised": false, "strongest_bragg_peak_of_the_cations": 0.196, "closest_pair_across_without_hydrogen": {"atoms": "S–O", "angstrom": 2.88}, "hydrogens_on_no_anion": 0, "oxygens_with_two_or_more_hydrogens": 0, "silicons_with_under_four_anions": 0, "quench_ps": 14.1, "structure_from_learned_potential": {"lattice_angstrom": [[10.97, 0.0, 0.0], [-5.485, 9.5, 0.0], [0.0, 0.0, 26.768]], "sites_fractional": [["W", 0.1564, 0.6363, 0.0587], ["S", 0.8235, 0.3041, 0.9999], ["S", 0.8215, 0.3017, 0.1167], ["W", 0.3225, 0.9704, 0.0575], ["S", 0.9886, 0.6334, 0.0013], ["S", 0.9895, 0.6374, 0.117], ["W", 0.1564, 0.1375, 0.0583], ["S", 0.824, 0.8035, 0.9991], ["S", 0.8239, 0.8034, 0.1155], ["W", 0.3232, 0.4703, 0.058], ["S", 0.9899, 0.1375, 1.0], ["S", 0.9883, 0.1358, 0.1165], ["W", 0.4891, 0.8029, 0.0571], ["S", 0.1555, 0.4699, 0.0], ["S", 0.1564, 0.4698, 0.1168], ["W", 0.4892, 0.3037, 0.0581], ["S", 0.1558, 0.9712, 0.9996], ["S", 0.156, 0.9704, 0.1162], ["W", 0.6565, 0.637, 0.0575], ["S", 0.3228, 0.3034, 0.9997], ["S", 0.3231, 0.3042, 0.1166], ["W", 0.8234, 0.9698, 0.0575], ["S", 0.4897, 0.6362, 0.9991], ["S", 0.4907, 0.6383, 0.1158], ["W", 0.6561, 0.1369, 0.0576], ["S", 0.3207, 0.8024, 0.9993], ["S", 0.3243, 0.8049, 0.1161], ["W", 0.8218, 0.4686, 0.059], ["S", 0.4898, 0.1379, 0.9994], ["S", 0.489, 0.136, 0.1157], ["W", 0.99, 0.8033, 0.0577], ["S", 0.6568, 0.4696, 1.0], ["S", 0.6554, 0.4712, 0.1164], ["W", 0.9892, 0.3031, 0.0584], ["S", 0.6568, 0.9706, 0.999], ["S", 0.6555, 0.969, 0.1147], ["Si", 0.4864, 0.0096, 0.6676], ["O", 0.9675, 0.8432, 0.3569], ["O", 0.7024, 0.9465, 0.2987], ["Si", 0.1035, 0.6293, 0.3089], ["O", 0.7001, 0.1391, 0.4467], ["O", 0.2336, 0.6409, 0.2749], ["O", 0.9353, 0.566, 0.6718], ["O", 0.484, 0.5362, 0.7079], ["P", 0.4997, 0.6029, 0.756], ["P", 0.0433, 0.1987, 0.6594], ["O", 0.6368, 0.378, 0.6726], ["O", 0.0543, 0.1862, 0.8043], ["P", 0.5446, 0.561, 0.3191], ["Si", 0.583, 0.1376, 0.4855], ["O", 0.6374, 0.8649, 0.396], ["O", 0.8735, 0.6823, 0.7386], ["O", 0.4619, 0.6118, 0.2854], ["O", 0.93, 0.6495, 0.583], ["Si", 0.8163, 0.7046, 0.3657], ["O", 0.4856, 0.9321, 0.6161], ["Si", 0.5415, 0.9034, 0.5645], ["P", 0.1122, 0.3821, 0.4869], ["O", 0.5828, 0.2923, 0.2157], ["O", 0.6347, 0.0835, 0.3592], ["O", 0.549, 0.4491, 0.8723], ["O", 0.097, 0.355, 0.6756], ["O", 0.2345, 0.6193, 0.6959], ["O", 0.1658, 0.7735, 0.3415], ["O", 0.1058, 0.3553, 0.4271], ["O", 0.4289, 0.4938, 0.5436], ["O", 0.1926, 0.0112, 0.3074], ["Si", 0.9589, 0.54, 0.6126], ["O", 0.979, 0.3611, 0.5061], ["O", 0.5694, 0.2424, 0.5902], ["O", 0.2576, 0.7813, 0.8704], ["Si", 0.7763, 0.6524, 0.5957], ["O", 0.7023, 0.6907, 0.3214], ["O", 0.5555, 0.4539, 0.2834], ["O", 0.0129, 0.7647, 0.909], ["O", 0.0238, 0.4858, 0.3438], ["O", 0.6142, 0.6139, 0.6136], ["O", 0.703, 0.4698, 0.7971], ["O", 0.4156, 0.4911, 0.7985], ["Si", 0.8645, 0.4678, 0.3318], ["Si", 0.2743, 0.9835, 0.4615], ["O", 0.3874, 0.0698, 0.8764], ["O", 0.949, 0.0288, 0.5325], ["O", 0.0581, 0.1285, 0.7084], ["Si", 0.6507, 0.7689, 0.4382], ["O", 0.0211, 0.2847, 0.8915], ["O", 0.5605, 0.0206, 0.5253], ["Si", 0.4019, 0.7219, 0.2805], ["P", 0.7995, 0.9036, 0.5361], ["O", 0.7344, 0.8833, 0.4839], ["P", 0.5169, 0.2794, 0.6427], ["O", 0.8803, 0.1645, 0.3847], ["O", 0.731, 0.3533, 0.2973], ["O", 0.8318, 0.3827, 0.591], ["O", 0.2887, 0.149, 0.2255], ["O", 0.4182, 0.2431, 0.8102], ["P", 0.929, 0.6774, 0.8675], ["O", 0.4859, 0.5119, 0.3688], ["O", 0.8312, 0.1109, 0.7452], ["O", 0.8554, 0.737, 0.8354], ["O", 0.8043, 0.5241, 0.8857], ["O", 0.4937, 0.8225, 0.2342], ["Si", 0.3293, 0.742, 0.7338], ["O", 0.792, 0.3374, 0.3843], ["O", 0.0948, 0.8294, 0.6876], ["O", 0.6875, 0.896, 0.6891], ["O", 0.0158, 0.6403, 0.8294], ["O", 0.6841, 0.296, 0.5102], ["O", 0.117, 0.2128, 0.3532], ["O", 0.5052, 0.6542, 0.4625], ["O", 0.0391, 0.0516, 0.8857], ["O", 0.4419, 0.7077, 0.7609], ["P", 0.3121, 0.0799, 0.2687], ["O", 0.1596, 0.2768, 0.5075], ["O", 0.8062, 0.775, 0.5521], ["O", 0.6512, 0.6955, 0.7776], ["O", 0.2174, 0.9829, 0.4041], ["O", 0.8218, 0.5634, 0.3666], ["O", 0.7629, 0.8962, 0.2099], ["O", 0.4481, 0.7446, 0.5455], ["O", 0.3343, 0.5232, 0.6258], ["O", 0.8759, 0.1357, 0.6539], ["Si", 0.6623, 0.941, 0.2394], ["O", 0.2653, 0.3074, 0.8683], ["O", 0.2324, 0.7428, 0.7807], ["Si", 0.197, 0.5107, 0.6505], ["Si", 0.4074, 0.6063, 0.5116], ["Si", 0.9637, 0.086, 0.7597], ["O", 0.1891, 0.0494, 0.4949], ["P", 0.1716, 0.6628, 0.83], ["P", 0.6736, 0.4325, 0.8498], ["O", 0.2429, 0.5299, 0.4935], ["Si", 0.1361, 0.8997, 0.3549], ["O", 0.9543, 0.5923, 0.2835], ["O", 0.5136, 0.0749, 0.7944], ["P", 0.9493, 0.7139, 0.6861], ["O", 0.4191, 0.3339, 0.623], ["P", 0.7535, 0.0487, 0.6939], ["O", 0.1676, 0.5295, 0.8388], ["Si", 0.0859, 0.1094, 0.4944], ["O", 0.2648, 0.8476, 0.4813], ["O", 0.1041, 0.5377, 0.6093], ["O", 0.4287, 0.1227, 0.6615], ["O", 0.6244, 0.2729, 0.8616], ["O", 0.1066, 0.1801, 0.6147], ["Si", 0.5844, 0.3231, 0.2752], ["Si", 0.8187, 0.756, 0.777], ["O", 0.3977, 0.8932, 0.7085], ["P", 0.4844, 0.1539, 0.8312], ["Si", 0.4057, 0.3728, 0.8364], ["P", 0.7008, 0.36, 0.5619], ["P", 0.7542, 0.1902, 0.3936], ["O", 0.8432, 0.7302, 0.6514], ["P", 0.0415, 0.2107, 0.3976], ["O", 0.6972, 0.0919, 0.2176], ["O", 0.7079, 0.9338, 0.572], ["Si", 0.4544, 0.494, 0.6038], ["O", 0.4492, 0.1805, 0.2996], ["O", 0.7552, 0.7172, 0.4196], ["O", 0.9034, 0.9231, 0.7709], ["O", 0.4436, 0.121, 0.4615], ["O", 0.6515, 0.1074, 0.6858], ["Si", 0.6039, 0.9235, 0.3464], ["Si", 0.0938, 0.2071, 0.8636], ["O", 0.3402, 0.9567, 0.2513], ["O", 0.6913, 0.4923, 0.559], ["O", 0.0156, 0.0976, 0.4387], ["O", 0.4437, 0.8189, 0.3307], ["H", 0.3216, 0.9367, 0.2161], ["H", 0.6368, 0.1321, 0.2199], ["H", 0.8066, 0.8572, 0.2306], ["H", 0.4881, 0.257, 0.2025], ["H", 0.0573, 0.3792, 0.8781], ["H", 0.3423, 0.9679, 0.8713], ["H", 0.0888, 0.0287, 0.9102], ["H", 0.2229, 0.7536, 0.9044]]}, "structure_after_r2scan": {"lattice_angstrom": [[10.97, 0.0, 0.0], [-5.485, 9.5, 0.0], [0.0, 0.0, 26.768]], "sites_fractional": [["W", 0.1365, 0.601, 0.0564], ["S", 0.8041, 0.2686, 0.9973], ["S", 0.8033, 0.2682, 0.1148], ["W", 0.3036, 0.9355, 0.056], ["S", 0.9697, 0.5994, 0.9982], ["S", 0.97, 0.6015, 0.115], ["W", 0.1372, 0.1026, 0.0569], ["S", 0.8045, 0.7685, 0.9968], ["S", 0.8038, 0.7674, 0.1139], ["W", 0.3039, 0.4353, 0.056], ["S", 0.971, 0.1024, 0.9979], ["S", 0.9689, 0.101, 0.115], ["W", 0.47, 0.7679, 0.055], ["S", 0.1369, 0.4351, 0.9977], ["S", 0.1373, 0.4348, 0.115], ["W", 0.47, 0.2685, 0.0562], ["S", 0.1377, 0.9375, 0.9981], ["S", 0.1367, 0.9345, 0.1149], ["W", 0.637, 0.602, 0.0552], ["S", 0.3032, 0.268, 0.9976], ["S", 0.3042, 0.2696, 0.1151], ["W", 0.8038, 0.9345, 0.0557], ["S", 0.4696, 0.6008, 0.9966], ["S", 0.4711, 0.6029, 0.1142], ["W", 0.6373, 0.1018, 0.0558], ["S", 0.3015, 0.7679, 0.997], ["S", 0.3045, 0.7686, 0.1143], ["W", 0.8033, 0.4344, 0.0563], ["S", 0.4706, 0.1022, 0.9975], ["S", 0.4703, 0.101, 0.1146], ["W", 0.9706, 0.768, 0.0557], ["S", 0.6367, 0.434, 0.9973], ["S", 0.637, 0.4368, 0.1142], ["W", 0.9702, 0.2685, 0.0563], ["S", 0.6376, 0.9355, 0.9967], ["S", 0.6359, 0.9334, 0.1133], ["Si", 0.4884, 0.0203, 0.6675], ["O", 0.9737, 0.8475, 0.3586], ["O", 0.7103, 0.9532, 0.2982], ["Si", 0.1121, 0.6369, 0.3113], ["O", 0.698, 0.1464, 0.4464], ["O", 0.2403, 0.6468, 0.2772], ["O", 0.9417, 0.578, 0.6712], ["O", 0.489, 0.5494, 0.7076], ["P", 0.5052, 0.6185, 0.7554], ["P", 0.0477, 0.2112, 0.6582], ["O", 0.6436, 0.3912, 0.6723], ["O", 0.061, 0.1981, 0.8016], ["P", 0.5542, 0.5621, 0.3177], ["Si", 0.5866, 0.1497, 0.4863], ["O", 0.6513, 0.8781, 0.3963], ["O", 0.8777, 0.6908, 0.7383], ["O", 0.4655, 0.6115, 0.2868], ["O", 0.9356, 0.6617, 0.5827], ["Si", 0.8211, 0.7103, 0.3668], ["O", 0.4852, 0.9416, 0.616], ["Si", 0.5425, 0.9143, 0.5645], ["P", 0.1172, 0.393, 0.4873], ["O", 0.5896, 0.2807, 0.2174], ["O", 0.6411, 0.09, 0.3584], ["O", 0.5493, 0.4617, 0.8712], ["O", 0.101, 0.3668, 0.6751], ["O", 0.238, 0.6302, 0.6959], ["O", 0.1737, 0.7779, 0.3458], ["O", 0.1109, 0.3626, 0.428], ["O", 0.4349, 0.5064, 0.5434], ["O", 0.2118, 0.0245, 0.3175], ["Si", 0.9656, 0.553, 0.612], ["O", 0.9849, 0.3745, 0.5064], ["O", 0.576, 0.2554, 0.5901], ["O", 0.2623, 0.7926, 0.8704], ["Si", 0.7823, 0.6653, 0.5957], ["O", 0.7075, 0.6983, 0.3229], ["O", 0.5771, 0.4691, 0.2784], ["O", 0.0081, 0.7672, 0.9103], ["O", 0.0297, 0.4921, 0.3454], ["O", 0.62, 0.6266, 0.6135], ["O", 0.7, 0.483, 0.7952], ["O", 0.4199, 0.5101, 0.7982], ["Si", 0.8721, 0.4762, 0.3323], ["Si", 0.2786, 0.991, 0.4694], ["O", 0.38, 0.0807, 0.8733], ["O", 0.9502, 0.0427, 0.5346], ["O", 0.0616, 0.1384, 0.7064], ["Si", 0.6587, 0.7795, 0.4387], ["O", 0.0096, 0.2787, 0.8897], ["O", 0.5746, 0.0391, 0.5271], ["Si", 0.4087, 0.7243, 0.282], ["P", 0.8019, 0.915, 0.5373], ["O", 0.7386, 0.8933, 0.4849], ["P", 0.5238, 0.2926, 0.6425], ["O", 0.8831, 0.1696, 0.3882], ["O", 0.7436, 0.3609, 0.2966], ["O", 0.8381, 0.3958, 0.5905], ["O", 0.292, 0.151, 0.2325], ["O", 0.4123, 0.2576, 0.8089], ["P", 0.9296, 0.6841, 0.8676], ["O", 0.4955, 0.4993, 0.3662], ["O", 0.8344, 0.1179, 0.7437], ["O", 0.86, 0.7469, 0.8347], ["O", 0.8026, 0.5294, 0.8832], ["O", 0.4981, 0.825, 0.2356], ["Si", 0.3311, 0.7537, 0.7339], ["O", 0.7965, 0.3438, 0.3846], ["O", 0.0998, 0.841, 0.6882], ["O", 0.6938, 0.906, 0.6861], ["O", 0.0192, 0.649, 0.8299], ["O", 0.6901, 0.3101, 0.5098], ["O", 0.1178, 0.2163, 0.3547], ["O", 0.5102, 0.6644, 0.4615], ["O", 0.0548, 0.0597, 0.8787], ["O", 0.4496, 0.7252, 0.7592], ["P", 0.3233, 0.0897, 0.276], ["O", 0.1641, 0.2891, 0.5093], ["O", 0.8131, 0.7882, 0.5525], ["O", 0.6569, 0.7115, 0.7767], ["O", 0.2108, 0.9716, 0.413], ["O", 0.8241, 0.5677, 0.3671], ["O", 0.7621, 0.8856, 0.2106], ["O", 0.4533, 0.756, 0.5446], ["O", 0.3392, 0.535, 0.6256], ["O", 0.8806, 0.1489, 0.6525], ["Si", 0.6684, 0.9407, 0.2386], ["O", 0.2648, 0.3286, 0.8675], ["O", 0.233, 0.7494, 0.781], ["Si", 0.202, 0.5227, 0.6503], ["Si", 0.413, 0.6179, 0.5109], ["Si", 0.9686, 0.0952, 0.7582], ["O", 0.1922, 0.0597, 0.5005], ["P", 0.1751, 0.6718, 0.8312], ["P", 0.671, 0.4426, 0.8476], ["O", 0.2485, 0.5409, 0.4927], ["Si", 0.1421, 0.902, 0.3607], ["O", 0.9645, 0.6044, 0.2857], ["O", 0.5037, 0.0873, 0.7906], ["P", 0.9546, 0.7249, 0.6862], ["O", 0.4257, 0.3468, 0.6228], ["P", 0.7581, 0.0581, 0.6922], ["O", 0.1721, 0.5393, 0.8405], ["Si", 0.0904, 0.121, 0.4976], ["O", 0.2833, 0.8674, 0.4945], ["O", 0.11, 0.5497, 0.6087], ["O", 0.4345, 0.1364, 0.6614], ["O", 0.6192, 0.2819, 0.8579], ["O", 0.1132, 0.1955, 0.6135], ["Si", 0.5959, 0.3301, 0.275], ["Si", 0.8233, 0.7656, 0.7767], ["O", 0.3974, 0.9046, 0.7082], ["P", 0.4765, 0.1652, 0.8285], ["Si", 0.4052, 0.3894, 0.836], ["P", 0.7068, 0.3732, 0.5617], ["P", 0.7569, 0.1964, 0.3938], ["O", 0.8495, 0.7419, 0.6515], ["P", 0.0448, 0.2164, 0.3994], ["O", 0.705, 0.0891, 0.2149], ["O", 0.7084, 0.9412, 0.5733], ["Si", 0.4602, 0.5071, 0.6038], ["O", 0.4621, 0.1994, 0.3045], ["O", 0.7605, 0.7238, 0.4209], ["O", 0.9108, 0.9328, 0.7692], ["O", 0.445, 0.1329, 0.4645], ["O", 0.6549, 0.1158, 0.6849], ["Si", 0.6132, 0.9302, 0.346], ["Si", 0.0959, 0.2161, 0.8615], ["O", 0.3511, 0.9651, 0.2608], ["O", 0.6969, 0.5054, 0.5591], ["O", 0.0228, 0.1064, 0.4413], ["O", 0.4527, 0.8199, 0.3326], ["H", 0.3576, 0.9573, 0.2251], ["H", 0.6541, 0.1398, 0.2172], ["H", 0.8129, 0.8548, 0.2314], ["H", 0.4975, 0.2483, 0.2025], ["H", 0.046, 0.377, 0.8811], ["H", 0.3388, 0.9786, 0.8704], ["H", 0.0735, 0.0355, 0.9112], ["H", 0.2534, 0.7621, 0.9052]]}, "definitions": "The barrier for holes is the channel's valence edge less the insulator's, and that for electrons is the insulator's conduction edge less the channel's. By our own rule, the glass's valence edge passes over one filled level for every 20 anions, which in oxides usually puts it 0.2 to 0.7 eV under the highest, and with nitrogen can put it further. Its conduction edge passes over up to as many empty levels that are spread over fewer than ten atoms.", "notes_on_the_results": {"caveats": ["The barriers rest on the dipoles of the film's faces, which the potential and the assumed amount of hydrogen set, and the standard errors leave that out. The potential feels no long-range field, and nothing keeps a film unpolarised. So a stack's barriers are for the film's middle, between faces whose own can differ by up to 1 eV in the stacks that count. An insulator that is grown on a sheet may meet it quite differently, and its screening of the sheet's gap isn't included."]}, "run_times": ["r²SCAN and HSE06 on the channel in our DFT code, 2 runs (3 to 12 atoms): 22 to 28 s each on 16 vCPUs (AMD EPYC, Intel Xeon).", "melt, quench and vibrations of the glass with PET-MAD, 6 runs (112 atoms): 1,747 to 2,928 s each on 4 vCPUs (AMD EPYC).", "r²SCAN relaxation of the glass in our DFT code, 6 runs (112 atoms): 203 to 771 s each on 16 vCPUs (AMD EPYC, Intel Xeon).", "levels of the glass in our DFT code, once with HSE06 and twice with dielectric-dependent PBE0, 6 runs (112 atoms): 220 to 717 s each on 16 vCPUs (AMD EPYC, Intel Xeon).", "melt and quench of the film with PET-MAD, 16 runs (140 atoms): 918 to 2,385 s each on 4 vCPUs (AMD EPYC, Intel Xeon).", "relaxation of the sheet on the film with PET-MAD and D3, 16 runs (176 atoms): 372 to 1,249 s each on 4 vCPUs (AMD EPYC, Intel Xeon).", "r²SCAN+rVV10 relaxation of the stack in our DFT code, 16 runs (176 atoms): 63 to 156 s each on 16 vCPUs (AMD EPYC)."]}